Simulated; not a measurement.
{"formula": "Y3ONS2", "space_group": "C2/m", "property": "point defect", "of": {"defect": "Eu on Y's site", "site": ["Y", "4i", 0.1967, 0, 0.672]}, "method": {"name": "r²SCAN supercell at one k-point, searched from several starting structures in PBEsol, relaxed in VASP, given its energies by single points in our DFT code, corrected for its size, and set against HSE06's band edges", "program": "VASP 6.6.1 for the supercells' structures, with our DFT code for their energies, our DFT code for the band edges and the permittivity, and pydefect 0.10.1 for the correction", "known_error": "Levels of a 4f shell weren't checked against measurement, but in r²SCAN Eu's lay 1.1 and 2.9 eV nearer the valence band, in two crystals, than an empirical model of spectra puts them; formation energies were 0.5 eV off for Schottky and Frenkel pairs, nearly all in halides, and a like calculation of neutral oxygen vacancies was 0.8 eV off. All those tests but the oxygen vacancies' had VASP's energies for the supercells, and not our DFT code's. The cells weren't relaxed again in our DFT code, which would usually change the energies only slightly. A capture's relaxation and emission peak are more sensitive to that."}, "notes": ["Where Eu has a partly filled d or f shell, its levels are less sure, since r²SCAN misplaces such a shell. Spin–orbit coupling is left out, though it is strong in the f shell of Eu.", "The remaining notes are on the crystal's structure and ground state.", "The gap in r²SCAN is typically 20 to 30% too narrow, by our tests."], "caution": "Some of these results are doubtful; see the notes after them.", "values": {"host_band_gap_eV": 3.24, "stable_charges": null, "transition_levels": [{"charges": "0/-1", "above_valence_band_eV": 1.92, "below_conduction_band_eV": 1.31}], "formation_energy_with_fermi_level_at_valence_band_top_eV": {"+2": null, "+1": 1.5, "0": 1.29, "-1": 3.21}, "formation_energy_with_fermi_level_in_mid_gap_eV": 1.29, "growth_for_these_energies": {"favours_the_defect": "most", "chemical_potentials_from_elements_at_0_K_eV": {"Eu": -2.73, "Y": -2.89}, "in_equilibrium_with": ["the phases into which the crystal would decompose, in its place", "N₂ gas at 1000 K and 1 bar", "solid Y₄N₂S₃ from the Materials Project", "solid EuS from the Materials Project", "solid YN from the Materials Project"]}, "unpaired_electrons": {"0": 6, "-1": 7}, "capture_of_a_carrier": {"charge_before": -1, "captures": "hole", "zero_phonon_line_eV": 1.92, "relaxation_energy_eV": null, "mean_phonon_energy_meV": null, "huang_rhys_factor": null, "classical_barrier_to_nonradiative_capture_eV": null, "emission_peak_if_radiative_eV": null, "emission_width_at_300_K_eV": null}}, "structure": {"cell": {"a": 15.134, "b": 3.825, "c": 9.522, "beta": 99.54}, "sites": [["Y", "4i", 0.0524, 0, 0.2625], ["Y", "4i", 0.1967, 0, 0.672], ["Y", "4i", 0.3895, 0, 0.0555], ["O", "4i", 0.4599, 0, 0.8613], ["N", "4i", 0.0951, 0, 0.8055], ["S", "4i", 0.2152, 0, 0.1519], ["S", "4i", 0.3648, 0, 0.5302]], "relaxed_in": "r²SCAN", "starting_structure": "a calculated one, made by putting other elements into a structure from the Materials Project or the Crystallography Open Database and relaxing it with the learned potential PET-OMat"}, "ground_state": {"method": "r²SCAN", "program": "our DFT code", "energy_above_hull_meV_per_atom": 7, "magnetic_order": "none"}, "notes_on_the_results": {"notes": ["Charges from +2 to −2 were calculated, in a supercell of 56 atoms whose images lie 9.5 Å apart. There, at one mean-value k-point, away from Γ, VASP relaxed 18 defect structures with PBEsol, and then, with r²SCAN, the best at each charge that the defect held. A relaxation stops, often at its first step in the second functional, once it is predicted to gain under 4 meV more in the first or 8 meV in the second, and that gain is counted. One that runs out of steps may have up to 50 meV left. The size correction (after Kumagai and Oba) uses a static permittivity of 12.4 to 14.9 by axis. Of three sites it is on the one that is lowest at a charge of 0, by 0.11 and 0.25 eV in PBEsol. Its other charges were started only there, and on another site its levels may differ.", "Aligned by the mean electrostatic potential, HSE06's valence-band top lies 0.49 eV below r²SCAN's, and its conduction-band bottom 0.16 eV above r²SCAN's, whose gap is 2.59 eV with the supercell's settings. Unless it is said below, a deep level stays put while those edges move, so its depth changes by that edge's shift.", "The formation energies and levels are from single points in our DFT code with r²SCAN, at the same k-point, on the structures that VASP relaxed: the perfect cell's and the defect's at charges of +2, +1, 0 and −1. The elements' energies are our DFT code's too, as the chemical potentials are. The structures, the spins, the orbitals that decide which states count and the relaxation that follows a capture are VASP's. So are r²SCAN's own gap and band edges above. Any other structure's energy is VASP's, plus the two codes' difference at the nearest of those charges.", "It isn't known whether the defect can turn positive.", "At a charge of 0, with six unpaired electrons and 95% of the atoms' spin on one Eu, it has 1 N at 2.19 Å and 5 S at 2.78 to 3.00 Å, where Y had 1 N at 2.15 Å and 5 S at 2.74 to 3.07 Å. At a charge of −1, with seven unpaired electrons and 98% of the atoms' spin on one Eu, it has 1 N at 2.33 Å and 5 S at 2.83 to 3.16 Å, where Y had 1 N at 2.15 Å and 5 S at 2.74 to 3.07 Å.", "These energies put the crystal 7 meV per atom above its competing phases of other formulas, which is within the functional's error, so it is taken as level with them, which narrows the chemical potentials' range or fixes them.", "At a charge of −1 the defect can capture a hole from the valence-band top, which frees 1.92 eV. The energy that the atoms then give to phonons is uncertain, since before they move the captured carrier may lie partly in a band, so it isn't given, and nor is what follows from it. Any error in HSE06's gap passes into these energies. Transitions within Eu's own d or f shells weren't calculated.", "N₂ and O₂ are taken as no richer than at 1000 K and 1 bar, and all else is at 0 K. With the Fermi level less than 0.02 eV below the conduction-band bottom its energy is below zero, so it would form until it had pushed the Fermi level back.", "At a charge of +2 and +1, where it isn't stable, the last carriers may be the band's own, which only so small a cell holds near the defect. Each charge's spin was set by Hund's rule. An electron that might trap itself beside it wasn't sought. Only the nearest neighbours are listed, so longer bonds may be left out. HSE06 often makes so wide a gap too narrow, by a few tenths of an eV or, in the widest, by over 2 eV, so levels may lie further from one edge or both than is given, and one just inside the true gap may be missed. The edges' error also passes into the formation energies of charged states, and of those with a shallow or localised carrier.", "With two or more holes, this defect may have a lower structure than the search found, since the atoms around it can then bond or move in more ways than were tried. So the values that this is likeliest to change aren't given, and the others are for the structures that were found."]}, "run_times": {"this_property": ["Our DFT code, r²SCAN single point (14 atoms, 36 k-points): 8 s on 4 vCPUs (AMD EPYC).", "Our DFT code, HSE06 single point with band energies (14 atoms, 36 k-points, bands at 3 k-points): 80 s on 16 vCPUs (AMD EPYC).", "Our DFT code, r²SCAN single point with band energies (14 atoms, 81 k-points, bands at 4 k-points): 13 s on 4 vCPUs (AMD EPYC).", "Our DFT code, r²SCAN DFPT Γ-point phonons, permittivity and Born charges with their ground state (14 atoms, 60 k-points, further k-points of its own for the field's response): 60 s on 16 vCPUs (AMD EPYC).", "pydefect, finite-size charge corrections, 18 runs: 2 to 4 s each on 4 vCPUs, summing to 43 s.", "Our DFT code, r²SCAN single point, 5 runs (56 atoms, 1 k-point): from 45 s to 63 s (spin-polarised) on 4 vCPUs (Intel Xeon), summing to 4.6 min.", "Its runs, timed or not, include those on the perfect crystal, and any on an element, but not those behind its hull of competing phases."]}}